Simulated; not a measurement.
{"formula": "La2Ni2Rh", "space_group": "Immm", "property": "optical response and colour of a metal", "method": {"name": "r²SCAN", "program": "dft", "known_error": "In our tests on 21 metals, its reflectance near 633 nm missed the measured one by 4 percentage points in the median, but by 19 to 28 in copper, TiN and AuAl₂, and in an earlier test by 38 in VN."}, "notes": ["The spectrum is that of independent particles, without local fields or spin–orbit coupling. The free electrons' damping isn't calculated, but taken as 0.1 eV. The transitions between bands are smeared by 0.1 eV, and their lifetimes, which would smooth peaks and dips, are left out.", "A reflectance is a flat surface's at normal incidence, and the colour is that of its mirror reflection in daylight. They and ε are means over polarisations. The film is free-standing and has that mean ε, and the sunlight is AM1.5G. The sphere is far smaller than the wavelength, and a value for a range is a mean over photon energy.", "r²SCAN misplaces the f levels of La, so the transitions from or to them are unreliable.", "The lowest plasmon is taken as the first energy at which ε₁ rises through zero with an ε₂ under 2, or under 5 if that zero is sharp. The strongest peak of energy loss can lie far higher. Over 8 eV ε₁ often grazes zero, so the plasmon can be many eV wide, and another zero could have counted. Its energy hasn't been tested against measurement."], "structure": {"cell": {"a": 4.661, "b": 4.921, "c": 8.523}, "sites": [["La", "4i", 0, 0, 0.3058], ["Ni", "4g", 0, 0.2452, 0], ["Rh", "2b", 0, 0.5, 0.5]], "relaxed_in": "r²SCAN", "starting_structure": "a calculated one from the Alexandria database"}, "values": {"unscreened_plasma_energy_of_free_electrons_eV": 3.41, "least_unscreened_plasma_energy_over_polarisations_eV": 2.78, "polarisation_of_plasmon_and_onset": "along a", "lowest_plasmon_eV": 10.34, "interband_onset_eV": null, "reflectance_percent": {"450 nm": 54, "550 nm": 57, "633 nm": 55, "650 nm": 55}, "permittivity_at_633_nm": {"ε1": 5.1, "ε2": 25}, "interband_ε2": {"0.5 eV": 51, "0.75 eV": 33, "1 eV": 34, "1.25 eV": 27, "1.5 eV": 24, "2 eV": 25, "3 eV": 19, "5 eV": 8.0}, "colour_CIELAB": {"L*": 80, "a*": -2, "b*": 2, "C*": 3}, "sunlight_absorbed_by_an_opaque_piece_percent": 43, "daylight_through_a_10_nm_film_percent": 18, "width_of_hyperbolic_range_eV": 0.0, "absorption_of_a_small_sphere_in_water_um2_per_um3": {"400 to 700 nm": 12, "700 to 1350 nm": 4.6}, "mean_interband_ε2_from_800_to_2500_nm": 32}, "ground_state": {"method": "r²SCAN", "program": "dft", "energy_above_hull_meV_per_atom": 51, "magnetic_order": "none"}, "notes_on_the_results": {"notes": ["The free electrons' plasma energy is 3.41 eV (4.0 along a, 3.3 along b and 2.8 along c). The plasmon is given for light polarised along a, where the crystal conducts best. That polarisation's ε₁ first rises through zero at 1.41 eV, but with an ε₂ of 21 that is too damped to count as a plasmon. The lowest zero that is sharp, or has little loss, is the plasmon at 10.34 eV.", "For light polarised along a, the ε₂ of the transitions between bands is already over 1 at 0.3 eV, the lowest energy that is looked at, so no onset is given. A clear window, in which it stays under 1 just above the plasmon, is looked for only where the plasmon lies under 5 eV.", "At 633 nm, by axis, ε is −2.3 + 26i along a, 6.8 + 22i along b and 11 + 27i along c. Depending on the polarisation, it reflects 59% along a, 52% along b and 54% along c, a contrast of 7 points.", "The absorption of a small sphere of it in water has no strong, clear peak between 0.5 and 5 eV, but rises to 64 μm² per μm³ by 5 eV. The sphere's plasmon needs ε₁ near −3.5 and a small ε₂.", "From 1.89 eV to 2.97 eV, ε₁ is negative for one polarisation and positive for another, and that is the widest of several such stretches. But to count as hyperbolic it has to be larger in size than ε₂ in both, and no such range is 0.05 eV wide. Within that stretch it comes nearest at 2.24 eV, where ε is −6.1 + 19i along a, 4.5 + 26i along b and 9.3 + 28i along c."]}, "run_times": {"this_property": ["r²SCAN single point with independent-particle optics (5 atoms, 600 k-points, 107 bands, k·p interpolation between the k-points): 97 s on 4 vCPUs (AMD EPYC)."]}}